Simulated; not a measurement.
{"formula": "Ir2Ga2Si", "space_group": "P-3m1", "property": "Mössbauer parameters", "of": {"nucleus": "193Ir"}, "method": {"name": "r²SCAN", "program": "dft", "known_error": "These runs use's own PAW data, which differ from the ground state's."}, "notes": ["Spin–orbit coupling is left out, which can move the gradients at and beside Ir. In our tests it moved some heavy elements' by next to nothing, and Bi's in Bi₂Se₃ by over half."], "structure": {"cell": {"a": 4.04, "c": 5.368}, "sites": [["Ir", "2d", "1/3", "2/3", 0.1525], ["Ga", "2d", "1/3", "2/3", 0.6265], ["Si", "1a", 0, 0, 0]], "relaxed_in": "r²SCAN", "starting_structure": "a calculated one from the Alexandria database"}, "values": {"sites": {"Ir": {"isomer_shift_mm_per_s": -0.1, "quadrupole_splitting_mm_per_s": -0.38, "Vzz_1e21_V_per_m2": -2.45, "asymmetry": 0, "Vzz_axis": "along c (towards a neighbouring Ga)"}}}, "ground_state": {"method": "r²SCAN", "program": "dft", "energy_above_hull_meV_per_atom": 100, "magnetic_order": "none"}, "notes_on_the_results": {"notes": ["The parameters are for atoms at rest. Velocities are for the γ ray of 73 keV. The splitting has the sign of eQVzz, for the ground level's tabulated quadrupole moment Q of +751 mb (Stone, IAEA, INDC(NDS)-0833, 2021).", "By Löwdin's projections in the DFT code, Ir's d orbitals hold 8.15 electrons, and dxy + dx²−y² − (dxz + dyz)/2 − dz² is −0.03, with z along the axis of Vzz. These counts move charge from anions to cations, so they compare only between sites with like neighbours, and to about 0.03 electron. A positive imbalance makes Vzz more positive, but uneven p orbitals, which aren't counted, often outweigh it.", "The isomer shift is against Ir metal, from the density at the nucleus by a straight line that is fitted to the measured shifts of 7 sites. So few sites make the known error itself unsure, and five of them are complex ions, which we calculated in salts of our own choice."]}, "run_times": {"this_property": ["r²SCAN single point with electric field gradients (5 atoms, 6,000 k-points): 36 s on 4 vCPUs (Intel Xeon).", "r²SCAN single point with electric field gradients on a coarser k-mesh as a check (5 atoms, 2,916 k-points): 22 s on 4 vCPUs (Intel Xeon).", "r²SCAN single point (5 atoms, 1,152 k-points): 11 s on 4 vCPUs (AMD EPYC).", "Together these used 4.6 vCPU-minutes."]}}